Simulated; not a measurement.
{"formula": "Ba3SnS4", "space_group": "Pmm2", "property": "piezoelectric response", "method": {"name": "r²SCAN+rVV10, from the Berry phases and stresses of strained cells, the Born charges and the vibrations at Γ, at 0 K, with the response to a field in r²SCAN", "program": "dft", "known_error": "In our tests of r²SCAN on three crystals like wurtzite, d₃₃ was 2 to 20% from the measured one, and a soft crystal's coefficients, or those whose electrons' and atoms' parts largely cancel, can be much further off."}, "notes": ["The coefficients are the independent ones of one domain, in Voigt's notation, with x along a and y in the plane of a and b. e is for a held strain, and d for a free crystal. Both change sign in the inverted crystal.", "The values leave out spin–orbit coupling."], "caution": "Some of these results are doubtful; see the notes after them.", "values": {"largest_longitudinal_e_C_per_m2": 1.65, "largest_longitudinal_d_pC_per_N": null, "largest_shear_d_pC_per_N": null, "size_of_hydrostatic_d_pC_per_N": 17.1, "largest_longitudinal_g_mV_m_per_N": 235, "largest_thickness_coupling_k2_percent": 15.6, "largest_shear_thickness_coupling_k2_percent": null, "largest_clamped_film_e31f_C_per_m2": null, "largest_harvesting_figure_GPa": null, "e_C_per_m2": {"e15": 0.21, "e24": -1.61, "e31": 0.08, "e32": -1.03, "e33": -0.04}, "d_pC_per_N": null, "elastic_constants_GPa": {"C11": 73.2, "C12": 27.3, "C13": 45.4, "C22": 52.2, "C23": 11.6, "C33": 72.1, "C44": 4.4, "C55": 41.9, "C66": 17.7}}, "structure": {"cell": {"a": 4.433, "b": 12.254, "c": 4.528}, "sites": [["Ba", "1a", 0, 0, 0], ["Ba", "2h", 0.5, 0.2626, 0.5027], ["Sn", "1b", 0, 0.5, 0.9447], ["S", "1c", 0.5, 0, 0.4981], ["S", "1d", 0.5, 0.5, 0.2713], ["S", "2g", 0, 0.2591, 1.0041]], "relaxed_in": "r²SCAN+rVV10", "starting_structure": "a calculated one from the Open Quantum Materials Database"}, "ground_state": {"method": "r²SCAN+rVV10", "program": "dft", "energy_above_hull_meV_per_atom": 53, "magnetic_order": "none"}, "notes_on_the_results": {"notes": ["Strain coefficients, for a free crystal, as calculated but too unsure to count: d₁₅ = 4.9, d₂₄ = −364, d₃₁ = 14.0, d₃₂ = −25.9 and d₃₃ = −5.2 pC/N.", "The longitudinal e is largest in size along (x, y, z) = (0.00, 0.81, 0.58), at −1.65 C/m². Of that, −0.05 comes from the electrons with the atoms held, and −1.60 from the atoms' shifts.", "A plate's most nearly longitudinal thickness vibration has a coupling k² of up to 15.6%, with the plate's normal along (x, y, z) = (0.00, 0.77, 0.63). Along it, the static permittivity with the cell held is 40.0, and the stiffness against stretching is 40 GPa. A shear thickness vibration's k² is too unsure to count as a result, since a small error in the forces would change it by more than a quarter.", "A clamped film's transverse coefficient e₃₁,f is too unsure to count as a result, since a small error in the forces would change it by more than a quarter.", "The strain coefficients d are too unsure to count one by one, since together they would change by more than a quarter with C₁₁, C₂₂, … C₆₆ each 1 GPa stiffer and the vibrations stiffer by their likely error. Most of that change comes from the vibrations, the lowest of which is at 35 cm⁻¹. So stiffened, the largest longitudinal d would be 91.4 pC/N and the largest shear coefficient would be 216 pC/N. A plate's largest voltage coefficient g is less sensitive, and is 235 mV m/N in size, with the field along (x, y, z) = (0.00, 0.59, 0.81). The hydrostatic coefficient, which is the polarisation that an equal pressure on all sides gives, is less sensitive, and is 17.1 pC/N in size. The least principal strain coefficient for a field along the polar axis is too unsure to count as a result, since a small error in the forces would change it by more than a quarter.", "Those oversensitive figures came out as follows: the shear k² 53.4%, e₃₁,f 3.53 C/m², e₃₁,f²/ε 16.9 GPa, the largest longitudinal d 150.9 pC/N, the largest shear coefficient 363.6 pC/N and the least principal strain coefficient −14.0 pC/N.", "The remaining notes are on the crystal's structure and ground state.", "Learned potentials relaxed some other structures of this formula and put them higher, and DFT didn't calculate them, so one may still be lower.", "At its size, the gap in r²SCAN+rVV10 is typically 20 to 40% too narrow, by our tests, and can be under half the real one."]}, "run_times": {"this_property": ["r²SCAN+rVV10 finite-difference Γ-point phonons with their ground state, 2 runs (8 atoms): 81 s (100 k-points) and 5.2 min (378 k-points) on 16 vCPUs (Intel Xeon).", "r²SCAN DFPT permittivity and Born charges with their ground state (8 atoms, 100 k-points, 400-point k-mesh for the density and further k-points of its own for the field's response): 37 s on 16 vCPUs (Intel Xeon).", "r²SCAN+rVV10 single point with Berry-phase polarisation, 7 runs (8 atoms, 400 k-points): 8 to 21 s each on 16 vCPUs, summing to 2.1 min.", "Together these used 2.5 vCPU-hours."]}}